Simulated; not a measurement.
{"formula": "NiPt6Ga2", "space_group": "C2/m", "property": "magnetic ground state among collinear orders", "method": {"name": "r²SCAN", "program": "dft", "known_error": "On metals of V to Ni other than oxides and halides in our tests, it told rightly whether a magnet has a net moment or is an antiferromagnet in 82 of 96, made strong magnets' net moments 14% too large on average, and gave moments to 13 of 22 that have no magnetic order. Its competing phases and elements may have used any of our builds. Put on one zero, their energies agreed within 0.13 meV per atom in nine of ten, but about one magnetic run in fifty ended in another state."}, "notes": ["The moments are spins alone, and a site's is that within a sphere whose radius is about 0.4 of its atom's shortest bond.", "A label such as Pt1 counts that element's sites, in the structure's order.", "The values with spin–orbit coupling rest on a further run, with no atom moved and the spins started along c. All the others leave it out.", "Plain r²SCAN's moments in the antiferromagnetic metals that we tested were about right where the measured ones are large, but 1 to 2 μB too high where those are about 2 μB or less. Plain r²SCAN also gives moments, small or large, to many metals that have no magnetic order."], "caution": "Some of these results are doubtful; see the notes after them.", "structure": {"cell": {"a": 8.532, "b": 4.015, "c": 8.064, "beta": 107.43}, "sites": [["Ni", "2a", 0, 0, 0], ["Pt", "4i", 0.0031, 0, 0.6818], ["Pt", "4i", 0.3331, 0, 0.4395], ["Pt", "4i", 0.348, 0, 0.0885], ["Ga", "4i", 0.3284, 0, 0.7663]], "relaxed_in": "r²SCAN", "starting_structure": "a calculated one from the Alexandria database"}, "values": {"magnetic_order": "antiferromagnetic", "kind_of_order_is_decided_in_this_method": true, "net_moment_μB_per_formula_unit": 0.0, "site_moments_μB": {"Ni": [1.04, -1.04], "Pt1": [0.08, -0.08], "Pt3": [0.13, -0.13]}, "with_spin_orbit": {"sizes_of_spin_moments_μB": {"Ni": 1.01}}, "without_it_on_the_same_k_points": {"sizes_of_spin_moments_μB": {"Ni": 1.05}}, "list_of_orders": [{"order": "the ground state's order (spins opposed in none of the Ni–Ni pairs at 4.01 Å, none at 4.71 Å and all at 8.08 Å)", "energy_meV_per_magnetic_atom": -20}, {"order": "spins opposed in none of the Ni–Ni pairs at 4.01 Å, all at 4.71 Å and all at 8.08 Å", "energy_meV_per_magnetic_atom": -4.8}, {"order": "parallel spins", "energy_meV_per_magnetic_atom": 0}, {"order": "spins opposed in all of the Ni–Ni pairs at 4.01 Å, half at 4.71 Å and all at 8.08 Å", "energy_meV_per_magnetic_atom": 9.6}]}, "ground_state": {"method": "r²SCAN", "program": "dft", "energy_above_hull_meV_per_atom": 66}, "notes_on_the_results": {"notes": ["By their coarse meshes of k-points, the list's energies can be several meV off.", "Spins are parallel out to 8.03 Å, and opposed in all of the Ni–Ni pairs at 8.06 Å and in all at 8.16 Å. The spins form alternating (001) layers, 7.7 Å apart.", "This is the lowest state found from seven collinear starts. The list's distances and energies, per Ni, are from rougher runs with fewer k-points, on the structure relaxed from parallel spins. With the two compared states relaxed and with the full k-points, this state lies 22 meV per Ni below parallel spins. The list leaves out further states, from +29 up."]}}